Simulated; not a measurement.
{"formula": "BaAgZnGe2", "space_group": "I-4m2", "property": "electric field gradients and quadrupole couplings", "method": {"name": "r²SCAN", "program": "dft", "known_error": "In our tests on 74 crystals, 83 quadrupole couplings of various elements lay typically 10% from the measured ones, and within 25% four times in five, though small ones can be far off."}, "notes": ["The gradients are for atoms at rest. Vzz is the tensor's principal value of largest size. A coupling is the size of eQVzz/h, for the isotope's tabulated quadrupole moment Q (Stone, IAEA, INDC(NDS)-0833, 2021)."], "caution": "Some of these results are doubtful; see the notes after them.", "values": {"sites": {"Ba": {"Vzz_1e21_V_per_m2": 3.31, "asymmetry": 0.0, "isotope": "137Ba", "quadrupole_coupling_size_MHz": 18.9, "highest_NQR_line_MHz": 9.43}, "Ag": {"Vzz_1e21_V_per_m2": -2.98, "asymmetry": 0.0}, "Zn": {"Vzz_1e21_V_per_m2": -1.92, "asymmetry": 0.0, "Vzz_axis": "along c", "isotope": "67Zn", "quadrupole_coupling_size_MHz": 5.66, "highest_NQR_line_MHz": 1.7}, "Ge": {"Vzz_1e21_V_per_m2": 5.94, "asymmetry": 0.43, "isotope": "73Ge", "quadrupole_coupling_size_MHz": 28.2, "highest_NQR_line_MHz": 4.62}}}, "structure": {"cell": {"a": 4.547, "c": 10.805}, "sites": [["Ba", "2a", 0, 0, 0], ["Ag", "2c", 0, 0.5, 0.25], ["Zn", "2d", 0, 0.5, 0.75], ["Ge", "4e", 0, 0, 0.381]], "relaxed_in": "r²SCAN", "starting_structure": "a calculated one from the Open Quantum Materials Database"}, "ground_state": {"method": "r²SCAN", "program": "dft", "energy_above_hull_meV_per_atom": 10, "magnetic_order": "none"}, "notes_on_the_results": {"notes": ["At Ba, Ag and Ge, a coarser mesh of k-points may change the gradient by up to a quarter, or by 0.04 × 10²¹ V/m² where it is small."]}, "run_times": {"this_property": ["r²SCAN single point with electric field gradients (5 atoms, 3,888 k-points): 14 s on 16 vCPUs (AMD EPYC).", "r²SCAN single point with electric field gradients (5 atoms, 1,600 k-points): 22 s on 4 vCPUs (AMD EPYC).", "Together these used 5.2 vCPU-minutes."]}}